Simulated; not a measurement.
{"material": "amorphous Si₀.₉Al₀.₁O₁.₉₅ on GaSb", "family": "amorphous insulators on silicon, germanium and other cubic channels", "design": {"channel": "GaSb", "host": "Si", "guest": "Al", "share": 0.1, "nitrogen": 0}, "what": "one periodic stack of amorphous Si₀.₉Al₀.₁O₁.₉₅ and GaSb(001), with two interfaces", "formula": "Al6Ga48O129Sb40Si54", "method": "A stack is periodic, with two abrupt interfaces on GaSb(001), and has no native oxide, interlayer, hydrogen or fixed charge. Both of the channel's faces end in Ga. The insulator has just enough extra anions to take the electrons of the faces' cut bonds. The insulator was melted and quenched between the faces by the learned potential PET-MAD, with every mass set to 25 u, under restraints that keep the channel whole, its back bonds free of anions, the anions apart and the film unpolarised. Then r²SCAN relaxed it for up to about eight steps at one k-point, with the channel's inner planes held, and lined up the two sides by the potentials at their atoms. The insulator's edges are medians over 6 cells of the glass alone, which PET-MAD quenched and r²SCAN relaxed. They are from PBE0 with 1/ε∞ of exact exchange, in one snapshot of PET-MAD's zero-point and 300 K vibrations. The channel's edges are HSE06's at r²SCAN's lattice, with the valence edge raised as spin–orbit coupling raises r²SCAN's. The code is our DFT code, but for the channel's lattice and spin–orbit shift and the glass's ε∞, which are VASP's.", "check_against_measurements": {"summary": "This method failed its check, against internal photoemission from one group on 12 channels and photoemission from seven groups on silicon. Between channels, a change in the insulator's conduction edge over the channel's valence edge was 0.68 eV off (root mean square), where 0.5 was allowed and predicting no change gives 0.70. A change of insulator was 0.69 eV off for electrons, against 0.64, and 0.87 for holes, against 0.92. Without silica, both were about twice as far off as predicting no change. Against internal photoemission, the conduction edges of insulators other than silica lay 0.5 eV too low on silicon, on average, and 0.5 eV too high on germanium. Barriers for holes were 0.7 eV too high on average, and Al₂O₃'s and HfO₂'s on silicon 0.9 to 2.3 eV too high. Nine of the alloy channels weren't compared, SiGe among them. The channel's gap, which the barrier for electrons subtracts, is unchecked, as are the density, the permittivity and the bonds.", "properties": {}}, "caveats": ["The potential feels no long-range field, and it sets where the ions near the interface end up, and so the interface's dipole. Melting eight pairs again in r²SCAN moved their mean barriers by up to 0.7 eV, and the standard errors leave that out.", "A stack has a gap if r²SCAN gives it over 0.3 eV at its one k-point. The others are averaged in, and the mean is unsound if they are the majority.", "By our own rule, a cell is partly crystallised if its cations' strongest Bragg peak is over half a perfect crystal's. Glassy ones have 0.15 to 0.4 of it, and some lie between.", "The hybrid's gaps of these glasses can miss those of real films by about 2 eV either way. Silica's is 9.9 eV against a measured 8.9 (Afanas'ev and Stesmans, 2000)."], "this_stack": {"electron_barrier_ev": 3.667, "hole_barrier_ev": 5.132, "r2scan_gap_at_one_k_point_ev": 0.767}, "mean_of_all_stacks": {"electron_barrier_ev": 4.138, "hole_barrier_ev": 4.665, "percent_with_a_gap": 60.0}, "partly_crystallised": false, "strongest_bragg_peak_of_the_cations": 0.158, "mean_atom_of_the_channel_faces": {"bonds_to_insulator_anions": 1.938, "bonds_to_insulator_cations": 0.125, "bonds_along_the_face": 0.0, "share_with_under_four_bonds": 0.062}, "largest_force_left_ev_angstrom": 0.102, "quench_ps": 13.8, "structure_from_learned_potential": {"lattice_angstrom": [[12.272, 0.0, 0.0], [0.0, 12.272, 0.0], [0.0, 0.0, 34.484]], "sites_fractional": [["Ga", 0.988, 0.0039, 0.4497], ["Ga", 0.2516, 0.2609, 0.4318], ["Ga", 0.9576, 0.4983, 0.4489], ["Ga", 0.2709, 0.772, 0.4502], ["Ga", 0.4509, 0.9947, 0.4492], ["Ga", 0.7941, 0.2813, 0.4482], ["Ga", 0.5466, 0.5129, 0.4485], ["Ga", 0.8101, 0.7972, 0.4571], ["Sb", 0.1146, 0.3966, 0.4017], ["Sb", 0.3683, 0.1193, 0.3932], ["Sb", 0.1266, 0.8792, 0.4049], ["Sb", 0.3919, 0.6306, 0.4069], ["Sb", 0.6351, 0.3689, 0.4017], ["Sb", 0.8807, 0.1315, 0.4008], ["Sb", 0.6255, 0.8856, 0.4131], ["Sb", 0.8666, 0.6403, 0.402], ["Ga", 0.0044, 0.2553, 0.3567], ["Ga", 0.241, 0.9914, 0.3539], ["Ga", 0.0041, 0.7528, 0.358], ["Ga", 0.2586, 0.5088, 0.3589], ["Ga", 0.5053, 0.253, 0.3558], ["Ga", 0.7476, 0.0027, 0.3602], ["Ga", 0.5084, 0.7578, 0.3605], ["Ga", 0.7478, 0.5027, 0.3571], ["Sb", 0.125, 0.125, 0.3114], ["Sb", 0.375, 0.375, 0.3114], ["Sb", 0.125, 0.625, 0.3114], ["Sb", 0.375, 0.875, 0.3114], ["Sb", 0.625, 0.125, 0.3114], ["Sb", 0.875, 0.375, 0.3114], ["Sb", 0.625, 0.625, 0.3114], ["Sb", 0.875, 0.875, 0.3114], ["Ga", 0.0, 0.0, 0.2669], ["Ga", 0.25, 0.25, 0.2669], ["Ga", 0.0, 0.5, 0.2669], ["Ga", 0.25, 0.75, 0.2669], ["Ga", 0.5, 0.0, 0.2669], ["Ga", 0.75, 0.25, 0.2669], ["Ga", 0.5, 0.5, 0.2669], ["Ga", 0.75, 0.75, 0.2669], ["Sb", 0.125, 0.375, 0.2224], ["Sb", 0.375, 0.125, 0.2224], ["Sb", 0.125, 0.875, 0.2224], ["Sb", 0.375, 0.625, 0.2224], ["Sb", 0.625, 0.375, 0.2224], ["Sb", 0.875, 0.125, 0.2224], ["Sb", 0.625, 0.875, 0.2224], ["Sb", 0.875, 0.625, 0.2224], ["Ga", 0.0, 0.25, 0.1779], ["Ga", 0.25, 0.0, 0.1779], ["Ga", 0.0, 0.75, 0.1779], ["Ga", 0.25, 0.5, 0.1779], ["Ga", 0.5, 0.25, 0.1779], ["Ga", 0.75, 0.0, 0.1779], ["Ga", 0.5, 0.75, 0.1779], ["Ga", 0.75, 0.5, 0.1779], ["Sb", 0.125, 0.125, 0.1335], ["Sb", 0.375, 0.375, 0.1335], ["Sb", 0.125, 0.625, 0.1335], ["Sb", 0.375, 0.875, 0.1335], ["Sb", 0.625, 0.125, 0.1335], ["Sb", 0.875, 0.375, 0.1335], ["Sb", 0.625, 0.625, 0.1335], ["Sb", 0.875, 0.875, 0.1335], ["Ga", 0.0056, 0.9897, 0.0922], ["Ga", 0.263, 0.2376, 0.0898], ["Ga", 0.0078, 0.4915, 0.0906], ["Ga", 0.2453, 0.7528, 0.0876], ["Ga", 0.5032, 0.9954, 0.088], ["Ga", 0.7502, 0.2529, 0.0895], ["Ga", 0.5027, 0.4993, 0.0909], ["Ga", 0.7538, 0.7492, 0.0897], ["Sb", 0.1443, 0.369, 0.0482], ["Sb", 0.384, 0.1189, 0.0412], ["Sb", 0.1074, 0.865, 0.0432], ["Sb", 0.3887, 0.6289, 0.0464], ["Sb", 0.628, 0.3836, 0.0452], ["Sb", 0.885, 0.1203, 0.0523], ["Sb", 0.6337, 0.8723, 0.0431], ["Sb", 0.8779, 0.6151, 0.0497], ["Ga", 0.0405, 0.2123, 0.0125], ["Ga", 0.2414, 0.9874, 0.0046], ["Ga", 0.999, 0.713, 0.9987], ["Ga", 0.3017, 0.4677, 0.0088], ["Ga", 0.509, 0.2633, 0.9995], ["Ga", 0.725, 0.0472, 0.0108], ["Ga", 0.5388, 0.7171, 0.001], ["Ga", 0.7529, 0.5095, 0.0007], ["O", 0.0629, 0.0912, 0.484], ["O", 0.8654, 0.9921, 0.7878], ["O", 0.6626, 0.3661, 0.8612], ["O", 0.4102, 0.0946, 0.6187], ["Si", 0.7225, 0.7382, 0.5499], ["Si", 0.3938, 0.1015, 0.7588], ["Si", 0.296, 0.9002, 0.7873], ["O", 0.8862, 0.9191, 0.7153], ["O", 0.0464, 0.6897, 0.6308], ["O", 0.1155, 0.258, 0.8607], ["O", 0.1238, 0.5999, 0.9066], ["O", 0.9565, 0.0619, 0.6638], ["Al", 0.1685, 0.7193, 0.8853], ["O", 0.2799, 0.8716, 0.9726], ["O", 0.6303, 0.6057, 0.9763], ["O", 0.4074, 0.5304, 0.6814], ["O", 0.4299, 0.0976, 0.8754], ["Si", 0.3281, 0.4749, 0.5696], ["Si", 0.911, 0.6257, 0.5232], ["Si", 0.3618, 0.8238, 0.9409], ["Si", 0.7872, 0.1469, 0.8706], ["O", 0.3755, 0.3257, 0.6829], ["O", 0.7317, 0.5643, 0.6591], ["Si", 0.2862, 0.2403, 0.6989], ["O", 0.7952, 0.1933, 0.6432], ["Si", 0.6434, 0.3322, 0.9059], ["Si", 0.632, 0.6787, 0.7575], ["O", 0.4268, 0.1222, 0.8034], ["O", 0.7375, 0.2184, 0.4907], ["O", 0.2987, 0.0903, 0.9363], ["O", 0.8992, 0.1269, 0.5321], ["Si", 0.8851, 0.1704, 0.676], ["Si", 0.4254, 0.0275, 0.8359], ["Si", 0.7934, 0.9594, 0.9225], ["O", 0.8359, 0.3687, 0.8099], ["O", 0.6412, 0.6386, 0.5406], ["O", 0.309, 0.1941, 0.5434], ["Si", 0.8199, 0.7315, 0.9245], ["O", 0.3138, 0.2829, 0.4772], ["Si", 0.9422, 0.3807, 0.952], ["O", 0.1624, 0.2126, 0.788], ["O", 0.3173, 0.7253, 0.9083], ["Si", 0.6063, 0.9672, 0.5532], ["Si", 0.7164, 0.253, 0.6118], ["O", 0.0526, 0.8617, 0.6769], ["O", 0.8228, 0.5305, 0.5326], ["O", 0.9784, 0.6659, 0.5606], ["O", 0.8973, 0.9054, 0.4719], ["Si", 0.13, 0.5538, 0.9489], ["O", 0.4956, 0.8782, 0.6962], ["O", 0.1658, 0.2844, 0.7091], ["O", 0.6287, 0.3455, 0.7876], ["Si", 0.2687, 0.6781, 0.5332], ["O", 0.5742, 0.0634, 0.6699], ["O", 0.0024, 0.6663, 0.7067], ["O", 0.1057, 0.836, 0.9036], ["Si", 0.2807, 0.1051, 0.6271], ["O", 0.6053, 0.7619, 0.7938], ["O", 0.3963, 0.3708, 0.9765], ["O", 0.0823, 0.0071, 0.8035], ["O", 0.0825, 0.8532, 0.5843], ["O", 0.2007, 0.8229, 0.7742], ["Si", 0.4594, 0.4194, 0.6981], ["Si", 0.9436, 0.3992, 0.7839], ["O", 0.8217, 0.7314, 0.5151], ["O", 0.1901, 0.6814, 0.5713], ["O", 0.7316, 0.19, 0.8313], ["O", 0.6776, 0.5544, 0.4722], ["O", 0.8318, 0.4459, 0.9621], ["O", 0.747, 0.7203, 0.7412], ["O", 0.4673, 0.4412, 0.8221], ["Si", 0.5134, 0.3907, 0.5249], ["Si", 0.1897, 0.1611, 0.9432], ["O", 0.77, 0.724, 0.5927], ["Si", 0.7703, 0.1603, 0.53], ["Si", 0.3862, 0.2041, 0.5049], ["O", 0.7537, 0.0249, 0.8836], ["O", 0.5573, 0.2654, 0.9334], ["O", 0.5168, 0.0576, 0.9442], ["Si", 0.0735, 0.7224, 0.5857], ["O", 0.3401, 0.5497, 0.6092], ["O", 0.2605, 0.3791, 0.8281], ["O", 0.0458, 0.4595, 0.9609], ["Si", 0.5401, 0.0894, 0.625], ["O", 0.9241, 0.9436, 0.9261], ["O", 0.0778, 0.1485, 0.9197], ["O", 0.9891, 0.595, 0.4883], ["O", 0.2754, 0.1301, 0.6738], ["O", 0.4633, 0.7445, 0.8502], ["O", 0.3737, 0.3877, 0.8943], ["O", 0.0667, 0.4658, 0.7117], ["O", 0.9162, 0.1627, 0.8703], ["Si", 0.3723, 0.8841, 0.5252], ["O", 0.3427, 0.2068, 0.7401], ["O", 0.0519, 0.3974, 0.8112], ["Si", 0.648, 0.4701, 0.6467], ["Si", 0.0001, 0.9721, 0.6946], ["Si", 0.7172, 0.3197, 0.8204], ["O", 0.4671, 0.7704, 0.96], ["O", 0.829, 0.1416, 0.7177], ["Si", 0.1627, 0.9544, 0.5747], ["Si", 0.415, 0.6608, 0.8807], ["O", 0.9541, 0.9285, 0.8533], ["O", 0.2143, 0.205, 0.6078], ["Si", 0.1116, 0.74, 0.7936], ["O", 0.7569, 0.235, 0.5686], ["Al", 0.7549, 0.6919, 0.6401], ["O", 0.594, 0.9933, 0.5993], ["O", 0.2269, 0.2877, 0.9404], ["Si", 0.695, 0.5328, 0.5182], ["Si", 0.9729, 0.9357, 0.8066], ["O", 0.4419, 0.4128, 0.5639], ["Si", 0.5416, 0.4452, 0.7819], ["O", 0.8811, 0.7125, 0.9654], ["Si", 0.537, 0.7588, 0.6832], ["O", 0.4171, 0.0882, 0.4877], ["Si", 0.6271, 0.5794, 0.9283], ["O", 0.9732, 0.3105, 0.7507], ["Si", 0.1488, 0.309, 0.8187], ["O", 0.3934, 0.916, 0.9098], ["Si", 0.3195, 0.3798, 0.9366], ["O", 0.2619, 0.9346, 0.5441], ["O", 0.6824, 0.0595, 0.5345], ["O", 0.5003, 0.2616, 0.5172], ["O", 0.4997, 0.0485, 0.7399], ["Si", 0.2091, 0.2581, 0.5642], ["Si", 0.5667, 0.9851, 0.7064], ["O", 0.4703, 0.4617, 0.4892], ["O", 0.585, 0.4092, 0.6835], ["O", 0.2297, 0.3872, 0.5722], ["Si", 0.9959, 0.7438, 0.669], ["Si", 0.0431, 0.3343, 0.7108], ["O", 0.5259, 0.9408, 0.8321], ["O", 0.6389, 0.4227, 0.5344], ["Al", 0.6329, 0.1402, 0.9447], ["Si", 0.0167, 0.2297, 0.8888], ["Al", 0.8124, 0.0199, 0.7421], ["O", 0.4824, 0.9458, 0.5384], ["O", 0.6121, 0.5573, 0.7773], ["O", 0.2852, 0.0154, 0.7607], ["Si", 0.0309, 0.1278, 0.5275], ["Si", 0.9829, 0.8658, 0.8922], ["O", 0.5498, 0.53, 0.6233], ["O", 0.6684, 0.8546, 0.5453], ["O", 0.9976, 0.8085, 0.7931], ["O", 0.2561, 0.4936, 0.9536], ["Si", 0.504, 0.8195, 0.8138], ["O", 0.9286, 0.5193, 0.7646], ["O", 0.2101, 0.7159, 0.4939], ["O", 0.7402, 0.8401, 0.9278], ["O", 0.862, 0.7594, 0.6664], ["O", 0.4608, 0.7084, 0.6497], ["O", 0.3077, 0.5536, 0.5332], ["O", 0.5932, 0.2063, 0.6166], ["O", 0.3409, 0.5676, 0.8613], ["O", 0.7349, 0.6365, 0.9115], ["O", 0.1539, 0.1233, 0.9878], ["O", 0.5421, 0.6855, 0.7226], ["O", 0.2197, 0.9928, 0.6156], ["Al", 0.775, 0.8193, 0.7055], ["O", 0.374, 0.7585, 0.5403], ["O", 0.08, 0.0441, 0.5594], ["O", 0.7304, 0.2202, 0.9084], ["Si", 0.3593, 0.44, 0.849], ["O", 0.7126, 0.3806, 0.6224], ["O", 0.0935, 0.241, 0.5416], ["Si", 0.4361, 0.5802, 0.6388], ["O", 0.512, 0.6109, 0.9078], ["O", 0.9485, 0.2738, 0.9786], ["O", 0.6368, 0.1674, 0.9961], ["O", 0.0724, 0.0366, 0.7259], ["O", 0.8915, 0.3787, 0.4656], ["Si", 0.4126, 0.0436, 0.9174], ["O", 0.463, 0.4216, 0.7455], ["O", 0.9672, 0.2765, 0.6787], ["O", 0.4097, 0.8354, 0.7811], ["O", 0.3131, 0.9546, 0.8307], ["O", 0.1074, 0.6278, 0.7687], ["Al", 0.1378, 0.0841, 0.7671], ["O", 0.7439, 0.0397, 0.956], ["O", 0.6646, 0.7794, 0.6692], ["O", 0.6405, 0.4489, 0.9273], ["O", 0.1573, 0.7158, 0.8364], ["O", 0.1248, 0.6429, 0.9834], ["O", 0.9594, 0.3371, 0.9077], ["O", 0.6876, 0.9492, 0.7244], ["Si", 0.0261, 0.5707, 0.7371], ["O", 0.3675, 0.8805, 0.4765], ["O", 0.9107, 0.7523, 0.8918]]}, "structure_after_r2scan": {"lattice_angstrom": [[12.272, 0.0, 0.0], [0.0, 12.272, 0.0], [0.0, 0.0, 34.484]], "sites_fractional": [["Ga", 0.9909, 0.0017, 0.4447], ["Ga", 0.2462, 0.2547, 0.4282], ["Ga", 0.9552, 0.4963, 0.4442], ["Ga", 0.2722, 0.7696, 0.4461], ["Ga", 0.45, 0.9934, 0.4449], ["Ga", 0.7898, 0.2778, 0.4435], ["Ga", 0.5434, 0.5107, 0.4437], ["Ga", 0.8055, 0.7966, 0.4518], ["Sb", 0.1139, 0.3958, 0.4003], ["Sb", 0.3658, 0.1163, 0.3899], ["Sb", 0.1268, 0.8753, 0.4029], ["Sb", 0.3925, 0.6302, 0.4046], ["Sb", 0.6323, 0.3657, 0.3991], ["Sb", 0.881, 0.1302, 0.3982], ["Sb", 0.6259, 0.886, 0.412], ["Sb", 0.8618, 0.639, 0.3991], ["Ga", 0.0046, 0.2555, 0.3556], ["Ga", 0.2375, 0.9879, 0.3522], ["Ga", 0.0021, 0.7505, 0.3569], ["Ga", 0.2582, 0.508, 0.3581], ["Ga", 0.5031, 0.2512, 0.3544], ["Ga", 0.7479, 0.0022, 0.359], ["Ga", 0.5094, 0.7584, 0.3595], ["Ga", 0.7457, 0.5, 0.3556], ["Sb", 0.125, 0.125, 0.3114], ["Sb", 0.375, 0.375, 0.3114], ["Sb", 0.125, 0.625, 0.3114], ["Sb", 0.375, 0.875, 0.3114], ["Sb", 0.625, 0.125, 0.3114], ["Sb", 0.875, 0.375, 0.3114], ["Sb", 0.625, 0.625, 0.3114], ["Sb", 0.875, 0.875, 0.3114], ["Ga", 0.0, 0.0, 0.2669], ["Ga", 0.25, 0.25, 0.2669], ["Ga", 0.0, 0.5, 0.2669], ["Ga", 0.25, 0.75, 0.2669], ["Ga", 0.5, 0.0, 0.2669], ["Ga", 0.75, 0.25, 0.2669], ["Ga", 0.5, 0.5, 0.2669], ["Ga", 0.75, 0.75, 0.2669], ["Sb", 0.125, 0.375, 0.2224], ["Sb", 0.375, 0.125, 0.2224], ["Sb", 0.125, 0.875, 0.2224], ["Sb", 0.375, 0.625, 0.2224], ["Sb", 0.625, 0.375, 0.2224], ["Sb", 0.875, 0.125, 0.2224], ["Sb", 0.625, 0.875, 0.2224], ["Sb", 0.875, 0.625, 0.2224], ["Ga", 0.0, 0.25, 0.1779], ["Ga", 0.25, 0.0, 0.1779], ["Ga", 0.0, 0.75, 0.1779], ["Ga", 0.25, 0.5, 0.1779], ["Ga", 0.5, 0.25, 0.1779], ["Ga", 0.75, 0.0, 0.1779], ["Ga", 0.5, 0.75, 0.1779], ["Ga", 0.75, 0.5, 0.1779], ["Sb", 0.125, 0.125, 0.1335], ["Sb", 0.375, 0.375, 0.1335], ["Sb", 0.125, 0.625, 0.1335], ["Sb", 0.375, 0.875, 0.1335], ["Sb", 0.625, 0.125, 0.1335], ["Sb", 0.875, 0.375, 0.1335], ["Sb", 0.625, 0.625, 0.1335], ["Sb", 0.875, 0.875, 0.1335], ["Ga", 0.0, 0.9929, 0.0904], ["Ga", 0.2566, 0.2422, 0.0899], ["Ga", 0.0043, 0.4948, 0.0894], ["Ga", 0.242, 0.7541, 0.0868], ["Ga", 0.5017, 0.9944, 0.0874], ["Ga", 0.748, 0.2552, 0.0895], ["Ga", 0.4992, 0.5034, 0.0907], ["Ga", 0.7514, 0.7519, 0.0881], ["Sb", 0.1383, 0.369, 0.0455], ["Sb", 0.3679, 0.1108, 0.0419], ["Sb", 0.0985, 0.8619, 0.041], ["Sb", 0.3828, 0.627, 0.0438], ["Sb", 0.6244, 0.3868, 0.0449], ["Sb", 0.8742, 0.1217, 0.0488], ["Sb", 0.6287, 0.8745, 0.039], ["Sb", 0.8699, 0.6124, 0.0461], ["Ga", 0.0288, 0.2157, 0.0095], ["Ga", 0.2278, 0.9843, 0.0003], ["Ga", 0.9862, 0.713, 0.9945], ["Ga", 0.2972, 0.4648, 0.0055], ["Ga", 0.4952, 0.2554, 0.0078], ["Ga", 0.7109, 0.0561, 0.0052], ["Ga", 0.5283, 0.7182, 0.9971], ["Ga", 0.7444, 0.5062, 0.9959], ["O", 0.0641, 0.0948, 0.4777], ["O", 0.8538, 0.9891, 0.7816], ["O", 0.6664, 0.3802, 0.8543], ["O", 0.4058, 0.0992, 0.6112], ["Si", 0.7154, 0.7369, 0.5443], ["Si", 0.3825, 0.0991, 0.7546], ["Si", 0.2831, 0.8993, 0.7829], ["O", 0.8761, 0.9213, 0.7088], ["O", 0.0387, 0.6925, 0.6251], ["O", 0.1082, 0.2601, 0.8552], ["O", 0.1169, 0.5944, 0.9014], ["O", 0.9505, 0.0624, 0.6575], ["Al", 0.1546, 0.7171, 0.8808], ["O", 0.2654, 0.8704, 0.9671], ["O", 0.6172, 0.6027, 0.9723], ["O", 0.4026, 0.5285, 0.6763], ["O", 0.4081, 0.0967, 0.8717], ["Si", 0.3259, 0.4753, 0.5642], ["Si", 0.9061, 0.6274, 0.5178], ["Si", 0.35, 0.8218, 0.9365], ["Si", 0.7832, 0.1564, 0.8663], ["O", 0.3739, 0.3239, 0.6779], ["O", 0.7276, 0.5631, 0.653], ["Si", 0.2828, 0.2402, 0.6938], ["O", 0.7916, 0.1943, 0.6372], ["Si", 0.6437, 0.3357, 0.8978], ["Si", 0.6209, 0.6829, 0.753], ["O", 0.4149, 0.1187, 0.7991], ["O", 0.7297, 0.2131, 0.4851], ["O", 0.2816, 0.0837, 0.9332], ["O", 0.8964, 0.1265, 0.5236], ["Si", 0.8807, 0.1715, 0.6704], ["Si", 0.4091, 0.0266, 0.8327], ["Si", 0.7783, 0.967, 0.9174], ["O", 0.8333, 0.3685, 0.8024], ["O", 0.6354, 0.637, 0.5337], ["O", 0.3025, 0.1949, 0.5376], ["Si", 0.8027, 0.7362, 0.9209], ["O", 0.315, 0.2859, 0.4716], ["Si", 0.9346, 0.3802, 0.9473], ["O", 0.1542, 0.212, 0.7825], ["O", 0.3053, 0.7251, 0.9028], ["Si", 0.6018, 0.966, 0.5489], ["Si", 0.7138, 0.2531, 0.6056], ["O", 0.0437, 0.8635, 0.671], ["O", 0.8193, 0.5306, 0.527], ["O", 0.9733, 0.6703, 0.5547], ["O", 0.8986, 0.901, 0.4644], ["Si", 0.1218, 0.5532, 0.9447], ["O", 0.4869, 0.8817, 0.6879], ["O", 0.1621, 0.2861, 0.7018], ["O", 0.6252, 0.3503, 0.7816], ["Si", 0.2655, 0.6782, 0.5288], ["O", 0.5642, 0.0691, 0.6648], ["O", 0.995, 0.6653, 0.7002], ["O", 0.0896, 0.8336, 0.8982], ["Si", 0.2771, 0.108, 0.6214], ["O", 0.5936, 0.7686, 0.7882], ["O", 0.3905, 0.3664, 0.9728], ["O", 0.0688, 0.0045, 0.7975], ["O", 0.0821, 0.853, 0.5774], ["O", 0.189, 0.8217, 0.7689], ["Si", 0.4554, 0.4188, 0.6939], ["Si", 0.9405, 0.3994, 0.7774], ["O", 0.8151, 0.7314, 0.5095], ["O", 0.1839, 0.6765, 0.5659], ["O", 0.7257, 0.1961, 0.8263], ["O", 0.6765, 0.5501, 0.4664], ["O", 0.8233, 0.4456, 0.9564], ["O", 0.7359, 0.7224, 0.7356], ["O", 0.46, 0.4398, 0.8179], ["Si", 0.5108, 0.3876, 0.52], ["Si", 0.1773, 0.1609, 0.9404], ["O", 0.7613, 0.723, 0.5872], ["Si", 0.7673, 0.1593, 0.5249], ["Si", 0.3819, 0.2042, 0.5], ["O", 0.743, 0.0351, 0.8784], ["O", 0.5493, 0.2575, 0.9143], ["O", 0.4989, 0.0599, 0.9408], ["Si", 0.0691, 0.7231, 0.5803], ["O", 0.3366, 0.5491, 0.6037], ["O", 0.2565, 0.3769, 0.8218], ["O", 0.0372, 0.4596, 0.9568], ["Si", 0.5346, 0.0896, 0.6194], ["O", 0.9092, 0.9486, 0.9201], ["O", 0.07, 0.1484, 0.9144], ["O", 0.9832, 0.5969, 0.4826], ["O", 0.2734, 0.131, 0.6679], ["O", 0.452, 0.7408, 0.8449], ["O", 0.3604, 0.3885, 0.8902], ["O", 0.0619, 0.4669, 0.7049], ["O", 0.9131, 0.1648, 0.863], ["Si", 0.3685, 0.8862, 0.5202], ["O", 0.3352, 0.2052, 0.7352], ["O", 0.0501, 0.3995, 0.8037], ["Si", 0.6427, 0.4691, 0.6417], ["Si", 0.9914, 0.9736, 0.6893], ["Si", 0.7142, 0.325, 0.8146], ["O", 0.4548, 0.7666, 0.9552], ["O", 0.8229, 0.1417, 0.7115], ["Si", 0.1595, 0.9566, 0.5687], ["Si", 0.4031, 0.659, 0.8764], ["O", 0.9404, 0.9246, 0.8477], ["O", 0.2098, 0.2079, 0.6022], ["Si", 0.1001, 0.7392, 0.7887], ["O", 0.7596, 0.237, 0.5627], ["Al", 0.7474, 0.6919, 0.6349], ["O", 0.586, 0.9885, 0.5951], ["O", 0.2191, 0.2856, 0.9364], ["Si", 0.6919, 0.5305, 0.5126], ["Si", 0.9598, 0.933, 0.8014], ["O", 0.4383, 0.4103, 0.5586], ["Si", 0.5342, 0.4471, 0.7782], ["O", 0.865, 0.7186, 0.9616], ["Si", 0.5286, 0.7606, 0.6777], ["O", 0.4065, 0.088, 0.4818], ["Si", 0.6138, 0.5775, 0.9247], ["O", 0.9694, 0.3105, 0.744], ["Si", 0.1435, 0.3089, 0.8136], ["O", 0.3828, 0.9137, 0.9053], ["Si", 0.3121, 0.3779, 0.9336], ["O", 0.2565, 0.9384, 0.5369], ["O", 0.6814, 0.0575, 0.5313], ["O", 0.4978, 0.2584, 0.5119], ["O", 0.4875, 0.0468, 0.7346], ["Si", 0.2041, 0.2602, 0.5587], ["Si", 0.556, 0.9876, 0.7008], ["O", 0.4677, 0.4582, 0.4841], ["O", 0.5803, 0.4085, 0.6782], ["O", 0.2255, 0.3896, 0.565], ["Si", 0.9876, 0.7454, 0.6636], ["Si", 0.0394, 0.3351, 0.7046], ["O", 0.5106, 0.941, 0.8287], ["O", 0.6368, 0.4198, 0.5285], ["Al", 0.611, 0.1464, 0.939], ["Si", 0.0106, 0.2312, 0.884], ["Al", 0.8022, 0.0212, 0.7364], ["O", 0.479, 0.9494, 0.5321], ["O", 0.5999, 0.5619, 0.7724], ["O", 0.2735, 0.014, 0.7556], ["Si", 0.0284, 0.1293, 0.5213], ["Si", 0.9668, 0.8658, 0.8877], ["O", 0.5448, 0.5296, 0.618], ["O", 0.6595, 0.8522, 0.5387], ["O", 0.9856, 0.8069, 0.7866], ["O", 0.2478, 0.4922, 0.9503], ["Si", 0.4914, 0.8202, 0.81], ["O", 0.9221, 0.5179, 0.7571], ["O", 0.2076, 0.7144, 0.4891], ["O", 0.7252, 0.8473, 0.922], ["O", 0.8539, 0.761, 0.6606], ["O", 0.4542, 0.708, 0.6439], ["O", 0.3097, 0.5555, 0.5277], ["O", 0.5919, 0.2023, 0.6078], ["O", 0.3306, 0.5671, 0.8552], ["O", 0.7182, 0.641, 0.9077], ["O", 0.1404, 0.1236, 0.9844], ["O", 0.5322, 0.69, 0.7174], ["O", 0.2173, 0.9958, 0.609], ["Al", 0.7657, 0.8204, 0.7001], ["O", 0.3688, 0.7613, 0.536], ["O", 0.0749, 0.044, 0.5529], ["O", 0.7401, 0.2366, 0.9027], ["Si", 0.3512, 0.4386, 0.8451], ["O", 0.7049, 0.3805, 0.6159], ["O", 0.0893, 0.2426, 0.5356], ["Si", 0.4313, 0.5791, 0.634], ["O", 0.4994, 0.6074, 0.9029], ["O", 0.9417, 0.2714, 0.9727], ["O", 0.6196, 0.1777, 0.9896], ["O", 0.0645, 0.0387, 0.7201], ["O", 0.8893, 0.3749, 0.4592], ["Si", 0.3958, 0.0419, 0.914], ["O", 0.4577, 0.4224, 0.741], ["O", 0.9634, 0.2771, 0.6721], ["O", 0.3977, 0.8362, 0.7767], ["O", 0.2971, 0.954, 0.826], ["O", 0.0996, 0.629, 0.7624], ["Al", 0.1265, 0.0835, 0.7626], ["O", 0.7265, 0.0486, 0.9501], ["O", 0.6565, 0.779, 0.6633], ["O", 0.6302, 0.4473, 0.9223], ["O", 0.144, 0.715, 0.8315], ["O", 0.1126, 0.6485, 0.9766], ["O", 0.9551, 0.3394, 0.9026], ["O", 0.6779, 0.9513, 0.7174], ["Si", 0.0202, 0.5706, 0.7308], ["O", 0.3672, 0.8783, 0.4714], ["O", 0.8929, 0.7539, 0.8875]]}, "definitions": "The barrier for holes is the channel's valence edge less the insulator's, and that for electrons is the insulator's conduction edge less the channel's. By our own rule, the glass's valence edge passes over one filled level for every 20 anions, which in oxides usually puts it 0.2 to 0.7 eV under the highest, and with nitrogen can put it further. Its conduction edge passes over up to as many empty levels that are spread over fewer than ten atoms.", "run_times": ["r²SCAN and HSE06 on the channel's crystal in our DFT code (8 atoms): 64 s on 16 vCPUs (AMD EPYC).", "melt, quench and vibrations of the glass with PET-MAD, 6 runs (118 atoms): 2,426 to 2,746 s each on 4 vCPUs (AMD EPYC).", "r²SCAN relaxation of the glass in our DFT code, 6 runs (118 atoms): 82 to 181 s each on 16 vCPUs (AMD EPYC, Intel Xeon).", "levels of the glass in our DFT code, once with HSE06 and twice with dielectric-dependent PBE0, 6 runs (118 atoms): 219 to 574 s each on 16 vCPUs (AMD EPYC, Intel Xeon).", "melt and quench of the insulator on the channel with PET-MAD, 10 runs (277 atoms): 656 to 2,499 s each on 16 vCPUs (AMD EPYC, Intel Xeon).", "r²SCAN relaxation of the stack in our DFT code, 10 runs (277 atoms): 519 to 1,023 s each on 16 vCPUs (Intel Xeon)."]}